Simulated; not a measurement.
{"formula": "Os", "space_group": "P6_3/mmc", "property": "a first look at the mean thermal expansion and, from orthorhombic up, each axis's", "method": {"name": "quasi-harmonic phonons in a learned potential, starting from the crystal as relaxed in r²SCAN", "program": "the learned potential PET-MAD", "settings": {"potential": "PET-MAD"}, "run_in": "PET-MAD", "by_quantity": ["bulk modulus: PET-MAD, Reuss's bound at 300 K, on a structure that the potential relaxed and DFT didn't", "Grüneisen parameter: PET-MAD, quasi-harmonic to first order, on a structure that the potential relaxed and DFT didn't, at 300 K", "heat capacity: PET-MAD, quasi-harmonic to first order, at constant pressure, on a structure that the potential relaxed and DFT didn't, at 300 K", "linear thermal expansion: PET-MAD, quasi-harmonic to first order, on a structure that the potential relaxed and DFT didn't, at 300 K; a mean over directions", "mean linear thermal expansion: PET-MAD, quasi-harmonic to first order, on a structure that the potential relaxed and DFT didn't; a mean over directions"], "in_general": "The potential, not DFT, relaxes the crystal, whose phonons are calculated with it pulled and pushed. Grüneisen's relation gives the expansion, at the volume of 0 K. A potential's phonons can change erratically with strain. Which axis expands most is often wrong. The potential gives the forces and stresses. Our own scripts relax the crystal and take its compliance and force constants by finite differences, phonopy interpolates those, and the scripts sum over the modes.", "caveats": ["This first-order formula was chosen here over the full quasi-harmonic one because it matched measured expansions better, and this crystal may have been among those compared."]}, "notes": ["Thermal expansion, quasi-harmonic to first order, in the learned potential PET-MAD, which learned r²SCAN. The potential itself relaxed the crystal, to 14.06 Å³ per atom, and every value here is for that structure, which DFT didn't relax. The phonons are on a dense mesh, with the crystal pulled and pushed a little. The axes are those of its cell in P6_3/mmc, with a = 2.74 and c = 4.33 Å. The values along them are very unsure: the length of our pulls alone can part two equivalent directions by 10 × 10⁻⁶/K, as it did when hcp Zr was treated as orthorhombic. It leaves out electrons, spins, defects, melting and other changes of phase, and any anharmonicity beyond the modes' shift with strain."], "values": {"mean_linear_thermal_expansion_at_300_K_by_a_learned_potential_in_10⁻⁶/K": 4.8, "mean_linear_thermal_expansion_from_300_to_1000_K_by_a_learned_potential_in_10⁻⁶/K": 5.0, "mean_Grüneisen_parameter_at_300_K_by_a_learned_potential": 1.75, "thermal_pressure_coefficient_at_300_K_by_a_learned_potential_in_MPa/K": 4.91, "Reuss_bulk_modulus_at_300_K_by_a_learned_potential_in_GPa": "340.6 (and 342.6 at 0 K without vibrations)", "heat_capacity_at_constant_pressure_at_300_K_by_a_learned_potential_in_J/(K·mol_of_atoms)": 23.9, "thermal_expansion_along_a_at_300_K_by_a_learned_potential_in_10⁻⁶/K": 2.2, "thermal_expansion_along_b_at_300_K_by_a_learned_potential_in_10⁻⁶/K": 2.2, "thermal_expansion_along_c_at_300_K_by_a_learned_potential_in_10⁻⁶/K": 10.0}, "structure": {"cell": {"a": 2.738, "c": 4.316}, "sites": [["Os", "2c", "1/3", "2/3", 0.25]], "relaxed_in": "r²SCAN", "starting_structure": "a measured one from the Crystallography Open Database"}, "notes_on_the_results": {"notes": ["At 300 K the mean linear coefficient is 4.8 × 10⁻⁶/K: 2.2 across c and 10.0 along c. The mean coefficient is 3.3 at 100 K, 4.5 at 200 K, 4.9 at 400 K, 4.9 at 500 K, 5.0 at 700 K, 5.0 at 1000 K and 5.0 at 1300 K, and averages 5.0 from 300 to 1000 K. The modes and the stiffness are kept as at 0 K, so a real crystal's coefficient usually rises further when hot.", "At 300 K the coefficient is the mean Grüneisen parameter, 1.75, times the heat capacity, 2.80 J/(K cm³), over three times the bulk modulus, 341.9 GPa by Reuss's bound, all at the volume that zero-point motion gives at 0 K. The first two multiply to the thermal pressure coefficient, by which the pressure rises at fixed volume: 4.91 MPa/K.", "The lowest third of the modes, at 116 cm⁻¹ on average, have a Grüneisen parameter of 1.55, and add 1.4 × 10⁻⁶/K to the mean coefficient. For the middle third (160 cm⁻¹) those are 1.72 and 1.6, and for the highest (193 cm⁻¹) 1.99 and 1.8.", "If the cell were held, the thermal pressure would grow by 3.55 across c and 7.96 along c, in MPa/K. The compliances that turn that into strain, at the volume of 0 K, are S₁₁ + S₁₂ = 1.33, S₁₃ = −0.32 and S₃₃ = 1.54 per TPa.", "Zero-point motion changes the static crystal's volume by +0.17%, and warming to 300 K by a further +0.30%. That takes the bulk modulus from the static crystal's 342.6 GPa to 340.6. The heat capacity at 300 K is 23.8 J/(K·mol of atoms) at constant volume, and 23.9 at constant pressure."], "on_the_method": {"caveats": ["The phonons are on a dense mesh, with the crystal pulled and pushed a little. The axes are those of its cell in P6_3/mmc, with a = 2.74 and c = 4.33 Å. The values along them are very unsure: the length of our pulls alone can part two equivalent directions by 10 × 10⁻⁶/K, as it did when hcp Zr was treated as orthorhombic. It leaves out electrons, spins, defects, melting and other changes of phase, and any anharmonicity beyond the modes' shift with strain."]}}, "run_times": {"this_calculation": ["The learned potential PET-MAD, relaxation (2 atoms): 12 s on 4 vCPUs (AMD EPYC).", "The learned potential PET-MAD, relaxation, and quasi-harmonic phonons in supercells (2-atom unit cell): 39 s on 4 vCPUs (AMD EPYC).", "Together these used 3.4 vCPU-minutes."]}}